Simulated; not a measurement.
{"material": "amorphous SiO₂/largely crystalline HfO₂ with an oxide layer of 50% Al and 50% W", "family": "dipole layers between amorphous silica and largely crystalline hafnia", "design": {"dopant": "Al", "codopant": "W", "share": 50}, "added_cations_1e14_per_cm2": {"Al": 3.63, "W": 3.63}, "method": "Learned potentials made this structure. NEP89 quenched the two films, and PET-MAD relaxed them, and then, with every mass set to 25 u, melted the middle of the stack at 5000 K, held it at 3200 K for 4.5 ps, cooled it to 1400 K in 9 ps and then to 100 K, and relaxed it. r²SCAN at 500 eV (PAW, Γ point, dipole correction) then relaxed it for up to 12 steps, towards 0.12 eV/Å. Atoms tagged 0 stayed where the potentials put them, and those tagged 2 moved as one body. The undoped stacks' and crystalline oxides' values were calculated beforehand in the DFT code, with the same PAW files. A threshold shift is the vacuum step of a blank, which is the same stack with a layer of HfO₂, less this stack's.", "check_against_measurements": "This method missed its check: for six elements, differences between mean shifts were 0.32 V off, where 0.25 was allowed and predicting no change gives 0.44. That supports a large change's direction, and not its size. The other quantities are unchecked. Measured with Al alone, in other stacks: +40 mV for each 10¹⁴/cm² (Suarez-Segovia et al., IEEE Electron Device Letters), and +0.12 V for 0.56 nm of its oxide (Zheng et al., IEEE Transactions on Electron Devices, 2022). No measured shift was compared for W.", "limits": "There is no silicon channel, gate metal or fixed charge, and the layer was put at the interface by hand. The potentials have no explicit long-range electrostatics. PET-MAD's energies favour large dipoles more than r²SCAN's do, so it probably exaggerates differences between layers. The slab's free faces can set its gap. The melt's height is fixed by an assumed volume for each oxide, which the added thickness mostly repeats.", "note": "This is one small glass. Its step scatters from glass to glass by 0.6 to 1.2 V, depending on the layer, so only the mean of many is a prediction. A state's shares are as the DFT code divides it among the atoms, and another division would give other shares.", "zero_of_the_shifts": "The blank only adds HfO₂ to HfO₂, which should shift nothing, yet its vacuum step lies 0.26 ± 0.05 V from that of the stack with no layer, for an unknown cause. So the zero of these shifts is unsure by about that much, and those from the blank were mostly more negative than the measured ones.", "threshold_shift_of_all_cells_V": {"mean": 0.095, "standard_error": 0.073, "cells": 124, "mean_from_the_stack_with_no_layer": 0.362}, "r2SCAN": {"vacuum_step_hafnia_less_silica_eV": -2.688, "slab_gap_eV": 2.742, "highest_filled_state_shares": {"O": 0.95, "Si": 0.03, "Hf": 0.0, "Al": 0.02, "W": 0.01}, "lowest_empty_state_shares": {"O": 0.41, "Si": 0.0, "Hf": 0.03, "Al": 0.02, "W": 0.54}, "threshold_shift_V": 1.265, "largest_force_left_eV_per_angstrom": 0.543, "dopants": {"Al": {"effective_coordination_number": 4.11, "oxygen_bond_angstrom": 1.787, "share_of_its_oxygens_on_Si": 0.44, "share_of_its_oxygens_on_Hf": 0.19}, "W": {"effective_coordination_number": 4.02, "oxygen_bond_angstrom": 1.796, "share_of_its_oxygens_on_Si": 0.12, "share_of_its_oxygens_on_Hf": 0.38}}, "Si_O_Si_bridges": 43, "oxygens_on_one_Si": 10, "O_O_bonds": 0}, "structure_from_the_learned_potentials": {"cell_angstrom": [10.5, 10.5, 30.0], "elements": "O O Si O O O O O O Si Si O Si Si Si O O O Si O O O Si O O O Si Si O O Si O O O Si O Si O O Si O O O O O Si O Si O Si Si O O Si Si Si O O O O O Si O O O O Si Si O O O O Hf Hf O Hf O O Hf O Hf O O Hf Hf O Hf O Hf O O O O O O Hf O O O O O Hf O Hf O O Hf Hf O O Hf O O O O O O O O O Hf O O O O Hf O O Hf Hf Hf O O Hf O Hf Hf O O O O O Hf O Al O O Al W W O W Al O Al O O O O O O O O O O O O O W O", "tags": "10000100011111010100010000011110100100011101110110011100100100010010101011121212111122212122221111112211112121212221212212112212111122222222112211111111111111111111111111", "positions_angstrom": [[5.314, 4.15, 10.4], [2.27, 1.735, 8.622], [4.449, 5.534, 6.424], [8.019, 7.15, 5.432], [8.524, 3.012, 6.656], [1.327, 6.372, 11.166], [5.318, 6.712, 5.683], [0.569, 9.319, 8.872], [6.514, 10.289, 7.922], [2.623, 0.7, 9.94], [1.37, 6.88, 12.706], [5.694, 8.639, 9.854], [2.314, 3.22, 10.904], [1.741, 10.06, 12.807], [6.81, 8.898, 8.739], [9.065, 3.516, 13.504], [5.598, 1.404, 6.059], [8.322, 9.044, 9.364], [6.651, 0.181, 6.324], [6.735, 7.722, 7.629], [9.37, 0.597, 8.075], [3.152, 10.283, 13.553], [8.494, 4.187, 7.769], [1.124, 5.967, 8.547], [9.398, 8.479, 7.122], [2.342, 7.92, 7.4], [1.857, 1.486, 7.034], [9.814, 3.512, 10.413], [3.342, 1.954, 10.738], [1.06, 4.859, 15.842], [8.011, 3.137, 12.359], [7.057, 4.287, 8.469], [4.735, 4.654, 12.97], [2.818, 5.676, 6.33], [5.484, 4.293, 8.814], [2.339, 3.684, 12.449], [4.62, 2.615, 6.557], [8.17, 0.663, 5.887], [8.886, 5.684, 7.352], [4.758, 7.69, 10.792], [1.483, 8.462, 12.61], [5.77, 6.505, 11.268], [1.88, 10.378, 6.802], [0.052, 6.342, 13.434], [0.764, 2.824, 10.629], [2.184, 6.014, 9.877], [4.791, 5.529, 8.019], [3.197, 4.565, 13.477], [4.373, 8.458, 12.123], [1.972, 9.331, 8.035], [1.638, 6.504, 7.081], [9.624, 4.861, 11.266], [0.572, 0.178, 13.754], [5.713, 4.98, 11.726], [9.27, 1.555, 6.752], [6.573, 7.714, 6.01], [3.487, 7.027, 9.963], [0.367, 1.914, 6.475], [4.869, 4.063, 5.824], [8.628, 2.508, 11.01], [4.868, 2.918, 8.158], [9.285, 6.987, 6.47], [3.149, 9.836, 9.027], [7.202, 4.554, 12.171], [9.59, 3.572, 8.797], [6.321, 9.27, 5.537], [1.878, 3.411, 15.934], [9.541, 9.507, 8.378], [1.768, 0.09, 11.206], [3.066, 2.214, 6.237], [2.714, 4.482, 9.961], [0.346, 6.641, 6.079], [4.926, 4.4, 20.396], [8.49, 4.29, 20.393], [10.036, 0.476, 20.69], [3.161, 0.738, 23.031], [6.673, 0.453, 20.935], [8.411, 9.83, 22.552], [4.839, 9.65, 20.479], [6.66, 7.425, 24.566], [9.977, 1.47, 18.854], [10.33, 7.014, 17.202], [10.133, 5.66, 20.933], [6.652, 1.82, 19.348], [10.161, 5.986, 23.042], [3.157, 4.612, 24.516], [8.414, 3.321, 24.139], [4.914, 5.945, 19.031], [4.912, 8.573, 24.136], [6.547, 8.414, 20.334], [1.412, 7.102, 22.75], [4.91, 1.856, 22.746], [4.912, 7.104, 22.748], [3.159, 9.862, 24.499], [8.235, 5.982, 14.383], [8.343, 9.523, 20.452], [10.411, 3.178, 20.06], [1.454, 0.841, 18.988], [8.184, 0.315, 18.843], [1.393, 8.334, 18.984], [10.16, 7.424, 24.565], [3.161, 5.985, 23.042], [5.04, 0.487, 18.939], [1.437, 4.39, 20.509], [8.474, 8.351, 18.61], [8.339, 2.838, 18.826], [6.66, 5.988, 23.04], [3.291, 1.87, 18.706], [10.165, 2.171, 24.559], [2.473, 3.15, 17.441], [8.411, 8.576, 24.137], [6.713, 5.684, 20.814], [8.416, 4.58, 22.56], [1.415, 1.856, 22.74], [1.407, 9.827, 22.552], [5.095, 3.024, 18.836], [6.663, 9.868, 24.508], [3.201, 0.466, 20.854], [4.916, 9.828, 22.553], [10.166, 4.614, 24.517], [1.455, 9.76, 20.398], [3.161, 2.168, 24.566], [10.063, 8.457, 20.715], [1.382, 5.754, 19.065], [4.907, 4.578, 22.56], [4.91, 3.321, 24.141], [8.48, 5.746, 18.993], [6.662, 4.614, 24.51], [3.071, 7.002, 19.208], [6.773, 6.848, 19.016], [10.195, 7.046, 19.26], [3.192, 5.707, 20.91], [8.41, 7.105, 22.748], [10.163, 0.736, 23.033], [6.661, 2.174, 24.562], [1.411, 8.571, 24.137], [6.661, 0.739, 23.034], [3.164, 7.422, 24.568], [10.16, 9.866, 24.508], [8.412, 1.856, 22.746], [3.223, 8.443, 20.669], [3.053, 3.222, 20.281], [1.414, 3.32, 24.138], [1.411, 4.576, 22.557], [4.499, 9.194, 13.682], [3.099, 3.763, 14.897], [3.593, 0.592, 16.966], [8.428, 9.688, 17.262], [1.302, 6.65, 16.258], [6.885, 1.173, 14.452], [2.848, 6.792, 17.146], [7.384, 7.227, 15.311], [9.348, 5.203, 13.016], [4.529, 8.546, 18.436], [10.398, 0.853, 15.205], [6.704, 3.201, 20.787], [6.085, 7.732, 14.271], [8.446, 8.617, 15.77], [2.624, 6.099, 13.504], [6.578, 10.024, 16.901], [8.606, 0.868, 14.817], [5.931, 10.258, 13.977], [6.134, 2.044, 15.73], [4.327, 8.904, 15.594], [1.378, 7.941, 15.155], [6.702, 6.729, 16.925], [9.848, 0.32, 16.989], [0.811, 2.26, 15.659], [4.777, 9.76, 17.057], [6.836, 2.123, 12.898]]}, "structure_after_r2SCAN": {"cell_angstrom": [10.5, 10.5, 30.0], "elements": "O O Si O O O O O O Si Si O Si Si Si O O O Si O O O Si O O O Si Si O O Si O O O Si O Si O O Si O O O O O Si O Si O Si Si O O Si Si Si O O O O O Si O O O O Si Si O O O O Hf Hf O Hf O O Hf O Hf O O Hf Hf O Hf O Hf O O O O O O Hf O O O O O Hf O Hf O O Hf Hf O O Hf O O O O O O O O O Hf O O O O Hf O O Hf Hf Hf O O Hf O Hf Hf O O O O O Hf O Al O O Al W W O W Al O Al O O O O O O O O O O O O O W O", "tags": "10000100011111010100010000011110100100011101110110011100100100010010101011121212111122212122221111112211112121212221212212112212111122222222112211111111111111111111111111", "positions_angstrom": [[5.256, 4.177, 10.396], [2.27, 1.735, 8.622], [4.449, 5.534, 6.424], [8.019, 7.15, 5.432], [8.524, 3.012, 6.656], [1.441, 6.184, 11.175], [5.318, 6.712, 5.683], [0.569, 9.319, 8.872], [6.514, 10.289, 7.922], [2.615, 0.705, 9.878], [1.507, 6.91, 12.583], [5.673, 8.646, 9.824], [2.333, 3.202, 10.861], [1.563, 10.082, 12.535], [6.81, 8.898, 8.739], [9.12, 3.583, 13.507], [5.598, 1.404, 6.059], [8.32, 9.045, 9.368], [6.651, 0.181, 6.324], [6.735, 7.722, 7.629], [9.37, 0.597, 8.075], [2.922, 10.43, 13.313], [8.494, 4.187, 7.769], [1.124, 5.967, 8.547], [9.398, 8.479, 7.122], [2.342, 7.92, 7.4], [1.857, 1.486, 7.034], [9.818, 3.496, 10.413], [3.331, 1.905, 10.758], [0.878, 4.716, 15.447], [8.014, 3.199, 12.406], [7.057, 4.287, 8.469], [4.792, 4.714, 12.996], [2.818, 5.676, 6.33], [5.484, 4.293, 8.814], [2.408, 3.789, 12.37], [4.62, 2.615, 6.557], [8.17, 0.663, 5.887], [8.886, 5.684, 7.352], [4.711, 7.693, 10.699], [1.444, 8.454, 12.32], [5.709, 6.544, 11.271], [1.88, 10.378, 6.802], [0.25, 6.384, 13.504], [0.772, 2.824, 10.649], [2.223, 5.932, 9.801], [4.791, 5.529, 8.019], [3.26, 4.568, 13.473], [4.186, 8.528, 11.942], [1.972, 9.331, 8.035], [1.638, 6.504, 7.081], [9.701, 4.874, 11.256], [0.294, 0.11, 13.366], [5.715, 5.009, 11.691], [9.27, 1.555, 6.752], [6.573, 7.714, 6.01], [3.473, 6.984, 9.875], [0.367, 1.914, 6.475], [4.869, 4.063, 5.824], [8.634, 2.522, 11.077], [4.868, 2.918, 8.158], [9.285, 6.987, 6.47], [3.149, 9.836, 9.027], [7.199, 4.552, 12.046], [9.59, 3.572, 8.797], [6.321, 9.27, 5.537], [1.736, 3.378, 15.714], [9.541, 9.507, 8.378], [1.583, 0.132, 10.991], [3.066, 2.214, 6.237], [2.726, 4.396, 9.831], [0.346, 6.641, 6.079], [4.903, 4.338, 19.749], [8.493, 4.212, 19.729], [9.975, 0.421, 20.086], [3.145, 0.666, 22.367], [6.667, 0.438, 20.253], [8.395, 9.758, 21.888], [4.832, 9.564, 19.835], [6.644, 7.353, 23.901], [10.002, 1.418, 18.278], [10.306, 6.897, 16.549], [10.108, 5.596, 20.279], [6.632, 1.811, 18.541], [10.144, 5.914, 22.378], [3.141, 4.54, 23.852], [8.398, 3.249, 23.474], [4.904, 5.88, 18.374], [4.896, 8.501, 23.472], [6.524, 8.356, 19.708], [1.396, 7.03, 22.086], [4.893, 1.784, 22.081], [4.895, 7.032, 22.083], [3.143, 9.79, 23.835], [8.264, 6.083, 13.914], [8.313, 9.494, 19.811], [10.384, 3.093, 19.533], [1.429, 0.689, 18.44], [8.167, 0.271, 18.197], [1.37, 8.234, 18.302], [10.143, 7.352, 23.901], [3.145, 5.913, 22.378], [5.053, 0.391, 18.295], [1.448, 4.289, 19.835], [8.451, 8.286, 18.014], [8.392, 2.789, 18.169], [6.644, 5.916, 22.375], [3.25, 1.731, 18.301], [10.149, 2.099, 23.895], [2.177, 3.115, 17.289], [8.395, 8.504, 23.473], [6.689, 5.64, 20.19], [8.4, 4.508, 21.895], [1.399, 1.784, 22.076], [1.39, 9.755, 21.888], [4.968, 2.957, 18.235], [6.647, 9.796, 23.844], [3.224, 0.419, 20.187], [4.9, 9.756, 21.889], [10.15, 4.542, 23.852], [1.422, 9.601, 19.749], [3.145, 2.096, 23.901], [10.066, 8.406, 20.045], [1.343, 5.693, 18.458], [4.89, 4.506, 21.896], [4.894, 3.249, 23.476], [8.44, 5.676, 18.334], [6.645, 4.542, 23.846], [3.028, 6.903, 18.491], [6.749, 6.79, 18.402], [10.178, 6.962, 18.593], [3.176, 5.646, 20.24], [8.393, 7.033, 22.084], [10.147, 0.664, 22.368], [6.645, 2.102, 23.897], [1.395, 8.499, 23.473], [6.645, 0.667, 22.37], [3.147, 7.35, 23.904], [10.144, 9.794, 23.843], [8.396, 1.784, 22.082], [3.189, 8.374, 19.999], [3.078, 3.115, 19.851], [1.398, 3.248, 23.474], [1.395, 4.504, 21.893], [4.303, 9.407, 13.392], [3.116, 3.712, 14.844], [3.557, 0.549, 16.395], [8.458, 9.626, 16.732], [1.212, 6.666, 15.47], [6.787, 1.246, 14.626], [2.709, 6.583, 16.478], [7.422, 7.371, 14.782], [9.527, 5.208, 12.976], [4.475, 8.502, 17.808], [10.366, 0.757, 14.881], [6.695, 3.163, 20.035], [6.267, 8.066, 13.704], [8.604, 8.641, 15.236], [2.668, 6.151, 13.574], [6.583, 9.912, 16.266], [8.509, 0.82, 14.63], [5.526, 10.63, 13.979], [6.417, 2.067, 16.151], [4.199, 8.709, 15.115], [1.398, 8.281, 14.896], [6.623, 6.841, 16.327], [9.949, 0.142, 16.55], [0.817, 2.113, 15.361], [4.735, 9.718, 16.46], [6.822, 2.322, 13.163]]}, "run_times": ["melt and quench of 2 cells with the learned potential PET-MAD, 64 runs (170 atoms): 2,884 to 5,459 s each on 4 vCPUs (AMD EPYC).", "r²SCAN relaxation, 127 runs (170 atoms): 126 to 1,342 s each on 16 vCPUs (AMD EPYC, Intel Xeon).", "HSE06 single point, 4 runs (170 atoms): 478 to 1,537 s each on 16 vCPUs (AMD EPYC, Intel Xeon)."]}